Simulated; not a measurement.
{"material": "amorphous SiO₂/largely crystalline HfO₂ with an oxide layer of 50% Ca and 50% Ta", "family": "dipole layers between amorphous silica and largely crystalline hafnia", "design": {"dopant": "Ta", "codopant": "Ca", "share": 50}, "added_cations_1e14_per_cm2": {"Ca": 3.63, "Ta": 3.63}, "method": "Learned potentials made this structure. NEP89 quenched the two films, and PET-MAD relaxed them, and then, with every mass set to 25 u, melted the middle of the stack at 5000 K, held it at 3200 K for 4.5 ps, cooled it to 1400 K in 9 ps and then to 100 K, and relaxed it. r²SCAN at 500 eV (PAW, Γ point, dipole correction) then relaxed it for up to 12 steps, towards 0.12 eV/Å. Atoms tagged 0 stayed where the potentials put them, and those tagged 2 moved as one body. The undoped stacks' and crystalline oxides' values were calculated beforehand in the DFT code, with the same PAW files. A threshold shift is the vacuum step of a blank, which is the same stack with a layer of HfO₂, less this stack's.", "check_against_measurements": "This method missed its check: for six elements, differences between mean shifts were 0.32 V off, where 0.25 was allowed and predicting no change gives 0.44. That supports a large change's direction, and not its size. The other quantities are unchecked. No measured shift was compared for Ca.", "limits": "There is no silicon channel, gate metal or fixed charge, and the layer was put at the interface by hand. The potentials have no explicit long-range electrostatics. PET-MAD's energies favour large dipoles more than r²SCAN's do, so it probably exaggerates differences between layers. The slab's free faces can set its gap. The melt's height is fixed by an assumed volume for each oxide, which the added thickness mostly repeats.", "note": "This is one small glass. Its step scatters from glass to glass by 0.6 to 1.2 V, depending on the layer, so only the mean of many is a prediction. A state's shares are as the DFT code divides it among the atoms, and another division would give other shares.", "zero_of_the_shifts": "The blank only adds HfO₂ to HfO₂, which should shift nothing, yet its vacuum step lies 0.26 ± 0.05 V from that of the stack with no layer, for an unknown cause. So the zero of these shifts is unsure by about that much, and those from the blank were mostly more negative than the measured ones.", "threshold_shift_of_all_cells_V": {"mean": -0.554, "standard_error": 0.076, "cells": 128, "mean_from_the_stack_with_no_layer": -0.289}, "r2SCAN": {"vacuum_step_hafnia_less_silica_eV": -1.006, "slab_gap_eV": 4.027, "highest_filled_state_shares": {"Si": 0.0, "O": 0.95, "Hf": 0.04, "Ca": 0.0, "Ta": 0.0}, "lowest_empty_state_shares": {"Si": 0.0, "O": 0.37, "Hf": 0.17, "Ca": 0.01, "Ta": 0.45}, "threshold_shift_V": 0.044, "largest_force_left_eV_per_angstrom": 0.103, "dopants": {"Ca": {"effective_coordination_number": 4.34, "oxygen_bond_angstrom": 2.335, "share_of_its_oxygens_on_Si": 0.47, "share_of_its_oxygens_on_Hf": 0.27}, "Ta": {"effective_coordination_number": 4.94, "oxygen_bond_angstrom": 1.948, "share_of_its_oxygens_on_Si": 0.05, "share_of_its_oxygens_on_Hf": 0.71}}, "Si_O_Si_bridges": 45, "oxygens_on_one_Si": 6, "O_O_bonds": 0}, "structure_from_the_learned_potentials": {"cell_angstrom": [10.5, 10.5, 29.0], "elements": "Si O Si O O Si Si O Si O O O O Si O Si O O O O Si O Si O O Si Si Si O O O O Si O O Si O O O Si O O O Si O Si O O O O O O O Si Si O O O O O O O Si Si Si O Si O O Si O O Hf Hf Hf Hf Hf O O O Hf Hf O Hf Hf O O O O O O Hf O O O O O O Hf Hf O Hf O O O O O O Hf O O O Hf O Hf O Hf Hf O O O O O Hf O Hf O O O O O Hf Hf O Hf Hf O O O O O O O O O Ca Ta Ta O O O O Ca Ca Ta O O O Ta O O Ca O O O O", "tags": "1111001010010000000001011110000101010010101000101011001100011111111100112221222221112211211212121111121211121212221211212212121212211221211121221111111111111111111111", "positions_angstrom": [[7.029, 4.772, 9.046], [5.932, 2.547, 11.573], [1.913, 0.892, 11.724], [9.307, 9.503, 12.719], [0.617, 8.298, 5.723], [5.634, 7.336, 8.403], [4.836, 3.24, 10.626], [6.863, 6.361, 8.853], [0.118, 8.969, 11.989], [8.092, 10.269, 7.799], [0.619, 5.64, 5.858], [5.043, 8.044, 9.708], [3.835, 1.949, 5.232], [0.667, 4.243, 6.688], [4.625, 6.351, 7.577], [8.202, 0.136, 6.204], [4.425, 3.103, 7.474], [7.179, 9.641, 5.393], [0.771, 4.534, 8.287], [8.822, 2.155, 8.433], [4.677, 1.736, 8.312], [5.613, 4.229, 9.622], [8.435, 2.931, 7.066], [0.048, 9.106, 10.346], [7.996, 6.929, 11.555], [2.808, 5.367, 11.498], [4.473, 10.348, 12.739], [1.352, 7.004, 6.319], [7.817, 1.752, 6.082], [5.42, 7.312, 5.231], [9.778, 3.491, 6.366], [2.515, 8.643, 9.719], [3.579, 0.453, 5.875], [7.857, 1.819, 13.08], [2.006, 3.444, 6.256], [3.742, 8.113, 10.643], [9.753, 10.49, 5.724], [1.272, 7.04, 7.952], [3.68, 6.711, 11.449], [5.799, 8.831, 5.797], [4.052, 9.084, 11.874], [2.869, 7.014, 5.77], [3.474, 1.053, 12.311], [7.788, 0.97, 8.847], [6.238, 1.427, 8.636], [0.658, 9.84, 6.22], [8.159, 4.569, 10.185], [2.009, 0.063, 5.666], [9.95, 6.373, 9.764], [0.725, 9.852, 7.829], [7.823, 0.812, 10.492], [6.054, 0.068, 12.333], [3.978, 0.544, 7.453], [3.627, 3.347, 6.078], [0.446, 5.975, 13.05], [1.737, 0.587, 10.11], [5.976, 8.555, 7.39], [4.214, 4.76, 5.479], [7.401, 4.099, 7.589], [1.928, 5.232, 12.871], [0.602, 7.492, 12.469], [4.06, 2.089, 9.77], [8.929, 5.822, 10.943], [0.821, 5.932, 9.077], [6.998, 1.35, 11.826], [3.762, 4.056, 11.523], [1.253, 9.672, 9.404], [9.888, 5.174, 12.126], [4.566, 9.791, 5.314], [4.319, 6.324, 5.974], [1.182, 2.125, 12.397], [1.893, 5.548, 10.208], [6.838, 4.37, 22.237], [9.425, 2.617, 23.336], [4.174, 9.619, 23.328], [2.394, 4.517, 18.198], [9.427, 9.616, 23.333], [8.278, 0.87, 23.761], [5.428, 6.118, 21.753], [2.707, 6.119, 21.948], [1.591, 4.37, 22.24], [5.093, 6.143, 19.672], [4.01, 4.429, 19.739], [10.282, 2.418, 19.754], [9.424, 6.116, 23.335], [5.469, 4.373, 23.712], [9.345, 7.955, 19.762], [1.31, 4.518, 19.981], [0.218, 7.872, 23.702], [3.973, 7.922, 19.897], [9.256, 0.872, 20.283], [1.591, 7.87, 22.232], [0.518, 1.637, 17.872], [8.277, 4.37, 23.764], [3.709, 9.488, 17.761], [0.218, 4.365, 23.71], [6.112, 5.75, 17.851], [0.114, 5.928, 14.619], [2.426, 7.96, 18.504], [9.891, 5.928, 16.462], [3.947, 0.72, 19.504], [6.84, 7.865, 22.234], [1.328, 7.787, 20.151], [2.704, 2.622, 21.952], [8.641, 4.199, 16.374], [8.753, 9.897, 18.211], [3.57, 6.258, 18.095], [0.18, 2.612, 21.754], [4.862, 2.577, 19.603], [7.959, 6.116, 21.942], [6.564, 7.779, 19.949], [5.425, 2.628, 21.752], [6.841, 0.87, 22.234], [2.704, 9.62, 21.94], [10.297, 9.795, 19.681], [5.467, 0.871, 23.701], [7.329, 0.865, 17.853], [5.146, 9.558, 19.545], [8.278, 7.863, 23.761], [8.498, 1.432, 16.082], [7.953, 2.621, 21.947], [3.028, 7.873, 23.759], [1.216, 9.606, 18.161], [4.175, 2.621, 23.338], [9.262, 4.268, 19.967], [1.588, 0.869, 22.234], [6.298, 9.269, 17.817], [3.028, 0.868, 23.759], [0.914, 6.55, 17.9], [0.176, 9.621, 21.748], [5.468, 7.87, 23.705], [7.981, 8.017, 18.227], [7.702, 4.251, 18.559], [3.027, 4.373, 23.769], [4.176, 6.12, 23.338], [10.331, 6.078, 19.722], [5.427, 9.615, 21.745], [2.669, 1.129, 16.282], [6.171, 2.798, 18.091], [6.522, 4.486, 20.149], [0.183, 6.115, 21.755], [1.328, 0.895, 20.101], [0.218, 0.865, 23.708], [7.95, 9.617, 21.952], [5.917, 0.776, 16.346], [2.38, 2.89, 14.358], [2.438, 0.743, 18.014], [5.312, 9.475, 15.89], [8.796, 7.547, 16.449], [5.839, 4.746, 15.155], [0.526, 4.166, 17.294], [8.677, 2.453, 18.364], [7.379, 8.489, 12.865], [6.895, 2.714, 15.05], [4.843, 5.698, 16.327], [1.294, 10.039, 12.456], [4.345, 10.083, 14.32], [6.456, 0.758, 19.82], [9.929, 2.618, 16.58], [8.751, 6.004, 18.354], [3.032, 2.635, 18.418], [9.906, 1.096, 13.465], [4.652, 7.511, 15.869], [3.296, 4.558, 16.234], [0.324, 2.486, 14.996], [6.749, 8.975, 14.995]]}, "structure_after_r2SCAN": {"cell_angstrom": [10.5, 10.5, 29.0], "elements": "Si O Si O O Si Si O Si O O O O Si O Si O O O O Si O Si O O Si Si Si O O O O Si O O Si O O O Si O O O Si O Si O O O O O O O Si Si O O O O O O O Si Si Si O Si O O Si O O Hf Hf Hf Hf Hf O O O Hf Hf O Hf Hf O O O O O O Hf O O O O O O Hf Hf O Hf O O O O O O Hf O O O Hf O Hf O Hf Hf O O O O O Hf O Hf O O O O O Hf Hf O Hf Hf O O O O O O O O O Ca Ta Ta O O O O Ca Ca Ta O O O Ta O O Ca O O O O", "tags": "1111001010010000000001011110000101010010101000101011001100011111111100112221222221112211211212121111121211121212221211212212121212211221211121221111111111111111111111", "positions_angstrom": [[7.024, 4.772, 9.038], [5.948, 2.603, 11.556], [1.878, 0.958, 11.625], [9.327, 9.506, 12.692], [0.617, 8.298, 5.723], [5.634, 7.336, 8.403], [4.838, 3.261, 10.603], [6.863, 6.361, 8.853], [0.13, 9.014, 11.928], [8.092, 10.269, 7.799], [0.619, 5.64, 5.858], [5.047, 8.069, 9.693], [3.835, 1.949, 5.232], [0.667, 4.243, 6.688], [4.625, 6.351, 7.577], [8.202, 0.136, 6.204], [4.425, 3.103, 7.474], [7.179, 9.641, 5.393], [0.771, 4.534, 8.287], [8.822, 2.155, 8.433], [4.677, 1.736, 8.312], [5.597, 4.251, 9.592], [8.435, 2.931, 7.066], [0.023, 9.154, 10.295], [7.997, 6.891, 11.55], [2.839, 5.405, 11.452], [4.434, 10.45, 12.627], [1.352, 7.004, 6.319], [7.817, 1.752, 6.082], [5.42, 7.312, 5.231], [9.778, 3.491, 6.366], [2.505, 8.653, 9.695], [3.579, 0.453, 5.875], [7.896, 1.872, 12.992], [2.006, 3.444, 6.256], [3.738, 8.15, 10.619], [9.753, 10.49, 5.724], [1.272, 7.04, 7.952], [3.711, 6.744, 11.42], [5.799, 8.831, 5.797], [4.026, 9.141, 11.829], [2.869, 7.014, 5.77], [3.446, 1.148, 12.166], [7.788, 0.97, 8.847], [6.238, 1.427, 8.636], [0.658, 9.84, 6.22], [8.15, 4.549, 10.174], [2.009, 0.063, 5.666], [9.925, 6.373, 9.717], [0.725, 9.852, 7.829], [7.832, 0.802, 10.475], [6.02, 0.133, 12.24], [3.978, 0.544, 7.453], [3.627, 3.347, 6.078], [0.486, 6.036, 12.926], [1.734, 0.619, 10.022], [5.976, 8.555, 7.39], [4.214, 4.76, 5.479], [7.401, 4.099, 7.589], [1.956, 5.274, 12.816], [0.67, 7.529, 12.31], [4.064, 2.104, 9.762], [8.929, 5.805, 10.907], [0.812, 5.936, 9.064], [7.004, 1.387, 11.78], [3.773, 4.084, 11.504], [1.251, 9.689, 9.378], [9.932, 5.183, 12.055], [4.566, 9.791, 5.314], [4.319, 6.324, 5.974], [1.12, 2.178, 12.269], [1.91, 5.584, 10.178], [6.851, 4.621, 21.93], [9.438, 2.868, 23.029], [4.188, 9.87, 23.022], [2.404, 4.749, 17.935], [9.44, 9.867, 23.026], [8.291, 1.121, 23.454], [5.442, 6.368, 21.446], [2.72, 6.37, 21.641], [1.604, 4.621, 21.933], [5.095, 6.388, 19.372], [4.004, 4.674, 19.449], [10.302, 2.697, 19.452], [9.437, 6.366, 23.028], [5.482, 4.623, 23.405], [9.375, 8.222, 19.466], [1.313, 4.757, 19.712], [0.231, 8.123, 23.395], [3.987, 8.177, 19.587], [9.287, 1.143, 19.995], [1.604, 8.121, 21.925], [0.523, 1.856, 17.568], [8.29, 4.621, 23.457], [3.731, 9.73, 17.436], [0.231, 4.616, 23.403], [6.093, 5.97, 17.538], [0.145, 6.085, 14.476], [2.432, 8.198, 18.2], [9.867, 6.175, 16.259], [3.964, 0.956, 19.194], [6.853, 8.116, 21.927], [1.355, 8.027, 19.846], [2.717, 2.873, 21.645], [8.607, 4.447, 16.115], [8.774, 10.163, 17.919], [3.567, 6.489, 17.812], [0.193, 2.863, 21.447], [4.881, 2.828, 19.305], [7.972, 6.366, 21.635], [6.578, 8.015, 19.661], [5.438, 2.879, 21.445], [6.854, 1.12, 21.927], [2.717, 9.871, 21.633], [10.313, 10.072, 19.378], [5.48, 1.122, 23.394], [7.343, 1.116, 17.566], [5.162, 9.808, 19.287], [8.291, 8.113, 23.454], [8.53, 1.658, 15.808], [7.966, 2.872, 21.64], [3.041, 8.124, 23.452], [1.242, 9.851, 17.864], [4.188, 2.872, 23.031], [9.257, 4.521, 19.686], [1.602, 1.12, 21.927], [6.312, 9.516, 17.572], [3.041, 1.119, 23.452], [0.915, 6.798, 17.612], [0.19, 9.872, 21.441], [5.482, 8.121, 23.398], [8.004, 8.284, 17.958], [7.704, 4.495, 18.272], [3.04, 4.624, 23.462], [4.189, 6.371, 23.031], [10.333, 6.324, 19.438], [5.44, 9.866, 21.438], [2.677, 1.397, 15.99], [6.17, 3.044, 17.776], [6.506, 4.72, 19.842], [0.196, 6.366, 21.448], [1.354, 1.153, 19.784], [0.231, 1.116, 23.401], [7.964, 9.868, 21.645], [5.93, 1.014, 16.069], [2.424, 3.036, 14.151], [2.46, 0.981, 17.719], [5.285, 9.702, 15.712], [8.825, 7.816, 16.188], [5.795, 5.005, 14.827], [0.452, 4.408, 17.163], [8.67, 2.697, 18.092], [7.375, 8.519, 12.768], [6.914, 2.996, 14.798], [4.806, 5.926, 16.033], [1.3, 10.095, 12.379], [4.244, 10.278, 14.204], [6.467, 1.024, 19.539], [9.924, 2.881, 16.324], [8.718, 6.269, 18.107], [3.048, 2.876, 18.139], [9.909, 1.118, 13.472], [4.591, 7.727, 15.596], [3.264, 4.763, 15.971], [0.339, 2.775, 14.763], [6.703, 9.148, 14.809]]}, "run_times": ["melt and quench of 2 cells with the learned potential PET-MAD, 64 runs (166 atoms): 2,098 to 5,606 s each on 4 vCPUs (AMD EPYC, Intel Xeon).", "r²SCAN relaxation, 128 runs (166 atoms): 123 to 838 s each on 16 vCPUs (AMD EPYC, Intel Xeon).", "HSE06 single point, 4 runs (166 atoms): 647 to 908 s each on 16 vCPUs (AMD EPYC, Intel Xeon)."]}